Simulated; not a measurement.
{"formula": "La2Pt6SnSi", "space_group": "Pmmn", "property": "electric field gradients and quadrupole couplings", "method": {"name": "r²SCAN", "program": "dft", "known_error": "These runs use's own PAW data, which differ from the ground state's."}, "notes": ["The gradients are for atoms at rest. Vzz is the tensor's principal value of largest size. A coupling is the size of eQVzz/h, for the isotope's tabulated quadrupole moment Q (Stone, IAEA, INDC(NDS)-0833, 2021). A site's number counts its element's sites in the structure's order.", "Spin–orbit coupling is left out, which can move the gradients at and beside Pt and Sn. In our tests it moved some heavy elements' by next to nothing, and Bi's in Bi₂Se₃ by over half."], "caution": "Some of these results are doubtful; see the notes after them.", "values": {"sites": {"La": {"Vzz_1e21_V_per_m2": 2.96, "asymmetry": 0.11, "isotope": "139La", "quadrupole_coupling_size_MHz": 14.8, "highest_NQR_line_MHz": 3.16}, "Pt1": {"Vzz_1e21_V_per_m2": -23.6, "asymmetry": 0.55, "Vzz_axis": "along b"}, "Pt2": {"Vzz_1e21_V_per_m2": 17.8, "asymmetry": 0.09, "Vzz_axis": "at 50° to its shortest bond (to Si)"}, "Pt3": {"Vzz_1e21_V_per_m2": 37.7, "asymmetry": 0.58, "Vzz_axis": "along b"}, "Sn": {"Vzz_1e21_V_per_m2": 6.77, "asymmetry": 0.45}, "Si": {"Vzz_1e21_V_per_m2": -2.02, "asymmetry": 0.35}}}, "structure": {"origin_choice": 2, "cell": {"a": 5.585, "b": 8.699, "c": 8.588}, "sites": [["La", "4e", 0.25, 0.0027, 0.2297], ["Pt", "4e", 0.25, 0.5025, 0.6034], ["Pt", "4f", 0.0016, 0.25, 0.5], ["Pt", "4f", 0.5075, 0.25, 0.0353], ["Sn", "2a", 0.25, 0.25, 0.7799], ["Si", "2b", 0.25, 0.75, 0.7361]], "relaxed_in": "r²SCAN", "starting_structure": "a calculated one from the Alexandria database"}, "ground_state": {"method": "r²SCAN", "program": "dft", "energy_above_hull_meV_per_atom": 57, "magnetic_order": "none"}, "notes_on_the_results": {"notes": ["By Löwdin's projections in the DFT code, Pt1's d orbitals hold 9.01 electrons, and dxy + dx²−y² − (dxz + dyz)/2 − dz² is +0.15, with z along the axis of Vzz; Pt2's d orbitals hold 9.01 electrons, and dxy + dx²−y² − (dxz + dyz)/2 − dz² is −0.12, with z along the axis of Vzz; Pt3's d orbitals hold 9.07 electrons, and dxy + dx²−y² − (dxz + dyz)/2 − dz² is −0.17, with z along the axis of Vzz. These counts move charge from anions to cations, so they compare only between sites with like neighbours, and to about 0.03 electron. A positive imbalance makes Vzz more positive, but uneven p orbitals, which aren't counted, often outweigh it.", "The gradient at Pt1, Pt2 and Pt3 is what is left of large parts that cancel.", "At La, Sn and Si, a coarser mesh of k-points may change the gradient by up to a quarter, or by 0.04 × 10²¹ V/m² where it is small.", "We haven't compared a gradient at Pt1, Pt2 and Pt3 with measurement, so the known error doesn't cover it."]}, "run_times": {"this_property": ["r²SCAN single point with electric field gradients (20 atoms, 480 k-points): 43 s on 16 vCPUs (Intel Xeon).", "r²SCAN single point with electric field gradients on a coarser k-mesh as a check (20 atoms, 224 k-points): 90 s on 4 vCPUs (Intel Xeon).", "r²SCAN single point (20 atoms, 224 k-points): 54 s on 16 vCPUs (Intel Xeon).", "Together these used 32 vCPU-minutes."]}}